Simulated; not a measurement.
{"formula": "Na3YSb2Te6", "space_group": "C2/m", "property": "Bader charges", "method": {"name": "r²SCAN+rVV10, with Bader's analysis of the density", "program": "our DFT code", "known_error": "In our tests on over 100 crystals, our DFT code's and VASP's mean charges of an element differed by 0.01 e in the median, and by about 0.3 e at most, in perchlorates, where our DFT code's match a calculation with all the electrons."}, "notes": ["A Bader charge is not an oxidation state: in a salt it's usually smaller, and in an alloy it also counts how the atoms share the space.", "Our own script averages the atoms' charges, and gives any maximum of the density on a bond between two like atoms of a non-metal or metalloid to those atoms.", "The values leave out spin–orbit coupling.", "The remaining notes are on the crystal's structure and ground state.", "The gap in r²SCAN+rVV10 is typically 20 to 30% too narrow, by our tests.", "With spin–orbit coupling a gap in r²SCAN+rVV10 is usually too narrow, so it needn't be nearer the real one than the gap without."], "structure": {"cell": {"a": 7.626, "b": 13.21, "c": 7.851, "beta": 108.87}, "sites": [["Na", "2a", 0, 0, 0], ["Na", "4g", 0, 0.33, 0], ["Y", "2d", 0, 0.5, 0.5], ["Sb", "4h", 0, 0.1664, 0.5], ["Te", "4i", 0.2434, 0, 0.7352], ["Te", "8j", 0.2449, 0.3324, 0.7329]], "relaxed_in": "r²SCAN+rVV10", "starting_structure": "a calculated one from the Alexandria database"}, "values": {"mean_charges_e": {"Na": 0.85, "Y": 1.86, "Sb": 0.74, "Te": -0.98}, "mean_basin_volumes_Å3": {"Na": 10.2, "Y": 16.6, "Sb": 24.7, "Te": 46.3}}, "ground_state": {"method": "r²SCAN+rVV10", "program": "our DFT code", "energy_above_hull_meV_per_atom": 3, "magnetic_order": "none"}, "run_times": {"this_property": ["Our DFT code, r²SCAN+rVV10 single point with Bader charges (12 atoms, 108 k-points): 16 s on 16 vCPUs (Intel Xeon)."]}}